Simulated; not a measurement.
{"material": "amorphous W₆₁Si₃₉", "nominal_atomic_percent": {"Si": 39.0, "W": 61.0}, "how_its_cells_were_made": "The learned potential PET-MAD-S 1.6 cooled 6 melts of about 100 atoms (starting temperature 2800 to 3200 K) at 30 to 35 K/ps, with its pressure corrected to DFT's, to 45% of their starting temperature, and then to 300 K in a few ps. VASP, in r²SCAN at one k-point, without spin, then relaxed each glass's atoms and volume at 0 K. So fast a quench leaves more disorder than a real glass has, and the composition may really crystallise or unmix.", "cell": "Number 5 of 6. One cell's values scatter about the glass's.", "atoms_in_the_cell": {"Si": 39, "W": 61}, "structure": {"method": "A learned potential's quench, relaxed in r²SCAN by VASP.", "cubic_cell_side_angstrom": 11.427, "positions_angstrom": {"Si": [[9.34, 7.06, 3.0], [8.73, 3.25, 11.05], [3.41, 2.81, 6.13], [0.6, 5.28, 0.03], [3.02, 5.06, 6.95], [1.84, 2.02, 3.73], [8.97, 3.14, 4.88], [10.9, 6.64, 7.95], [7.0, 1.71, 2.79], [3.85, 7.27, 7.1], [11.28, 5.86, 4.02], [8.15, 5.86, 7.86], [7.55, 8.06, 6.4], [2.36, 8.31, 2.42], [8.26, 4.8, 3.34], [5.81, 9.83, 7.86], [0.14, 0.41, 11.38], [0.96, 4.27, 5.23], [10.58, 2.96, 8.9], [2.48, 5.75, 2.08], [4.09, 5.5, 10.05], [6.46, 8.83, 2.76], [1.18, 2.7, 7.33], [6.62, 7.51, 9.24], [3.79, 10.51, 4.88], [3.35, 3.38, 2.33], [9.95, 8.86, 6.2], [4.17, 11.24, 2.44], [5.08, 5.94, 5.47], [2.85, 0.45, 8.45], [7.0, 1.04, 10.94], [9.31, 10.66, 8.11], [5.72, 2.92, 7.58], [10.3, 10.25, 2.88], [8.54, 7.4, 10.77], [7.06, 6.37, 1.68], [3.63, 1.52, 10.52], [1.84, 7.41, 8.85], [1.42, 9.6, 5.79]], "W": [[9.15, 0.14, 0.92], [3.41, 3.34, 8.62], [1.2, 6.59, 6.25], [7.0, 0.78, 8.41], [9.46, 6.53, 5.63], [11.15, 2.94, 0.15], [1.88, 9.92, 9.96], [2.06, 0.68, 5.82], [9.35, 1.05, 9.9], [8.99, 8.12, 8.38], [6.52, 10.8, 1.3], [10.33, 9.91, 10.3], [11.19, 2.16, 5.1], [8.85, 0.71, 4.09], [7.57, 9.9, 10.1], [7.05, 3.7, 1.34], [4.93, 10.88, 10.09], [0.15, 0.43, 7.86], [0.24, 9.17, 7.99], [5.62, 4.15, 3.55], [3.16, 4.79, 4.37], [5.9, 8.23, 0.28], [0.69, 4.01, 2.49], [1.82, 10.65, 3.35], [0.56, 9.62, 1.02], [8.95, 8.89, 1.18], [7.99, 3.48, 8.6], [4.71, 7.0, 2.9], [4.8, 5.15, 0.98], [10.33, 4.31, 6.83], [4.3, 1.77, 4.09], [7.69, 10.66, 6.23], [7.06, 6.74, 4.25], [3.28, 9.65, 7.41], [11.27, 7.5, 10.5], [11.29, 1.02, 2.54], [7.23, 4.53, 5.97], [6.97, 5.35, 10.66], [4.76, 0.6, 6.82], [2.2, 1.26, 1.28], [9.38, 2.85, 2.31], [6.17, 11.05, 4.07], [0.11, 8.32, 4.01], [9.57, 5.44, 1.02], [9.76, 5.28, 9.75], [3.59, 9.68, 0.61], [3.0, 7.97, 4.79], [5.49, 5.45, 8.07], [5.08, 1.87, 1.14], [9.25, 1.52, 6.97], [6.74, 1.95, 5.45], [5.64, 3.13, 10.21], [4.21, 8.15, 9.44], [10.84, 10.94, 5.31], [2.66, 3.85, 11.4], [0.22, 6.99, 1.78], [5.53, 8.76, 5.29], [2.66, 7.23, 11.43], [1.03, 4.81, 8.94], [1.3, 1.86, 9.77], [8.52, 9.13, 4.19]]}}, "density": {"method": "The volume that VASP's r²SCAN gave after the learned potential's quench.", "known_error": "Against 31 measured amorphous metals it was 3% high on average, and its root-mean-square error in a change was 9%.", "g_per_cm3": 13.7}, "resistivity": {"method": "Calculated by the Kubo–Greenwood formula, in r²SCAN without spin, by our plane-wave PAW DFT code, at 500 eV on a shifted 3×3×3 mesh. The formula's delta function is broadened to a half-width of 0.1 eV at 1/e of its height. The conductivity is averaged over the axes. The structure is VASP's relaxed one, with no thermal motion, so the temperature enters only by the Fermi function. Spin–orbit coupling, localisation beyond the cell, and a real sample's impurities, voids and surfaces are left out.", "known_error": "It narrowly missed our bar on 93 measured amorphous metals with under 40% of Mn, Fe and Co. It was about 10% low on average, and the root-mean-square error of the logarithm was 26% (32% among films), against 53% for one constant. By a split made afterwards, the 71 that are based on transition metals give 21% against 28%, with 83% of clearly different pairs in the right order, where our bar is 85%. All ten that measure over 300 µΩ cm came out at 0.4 to 0.7 of that. Only one of the 93 held nitrogen, and none was a boride or phosphide of an early transition metal.", "at_300_k_microohm_cm": 173.0, "at_other_broadenings_microohm_cm": {"0.05 eV": 163.0, "0.2 eV": 176.0, "0.4 eV": 165.0}, "notes_on_the_results": {"cautions": ["Among the checked alloys that were calculated at 100 to 200 µΩ cm, one constant did as well as this method (22%), so a small difference from another such alloy may not be real."]}}, "density_of_states": {"method": "Our sums over the same levels, in r²SCAN without spin, by our plane-wave PAW DFT code, each broadened by exp(−x²/s²) with s = 0.15 eV, and counting both spins.", "known_error": "It wasn't checked against measurements. A measured Sommerfeld coefficient is larger than the bare one, by the electrons' coupling to vibrations and spins.", "at_the_fermi_level_per_ev_and_atom": 0.49}, "run_times": ["r²SCAN ground state and Kubo–Greenwood sums in our DFT code (100 atoms): 165 s on 16 vCPUs (AMD EPYC)."]}